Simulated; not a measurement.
{"material": "Cr₃Pt on GaN(0001)", "family": "contacts to nitride semiconductors", "design": {"semiconductor": "GaN", "face": "(0001)", "contact": "Cr3Pt"}, "method": "Our DFT code. The contact is strained by up to 7% to fit the semiconductor's face, in up to eight orientations. For each, the learned potential PET-MAD searches where the two crystals end and how their outer atoms lie. Cells are ranked by its interface energy plus its energy for straining 1 nm of the contact. The lowest four, of those within 0.4 J/m² of the lowest, are relaxed in r²SCAN with PAW at 480 eV. Each alternates semiconductor and contact, with no vacuum and two interfaces, which are searched separately. Unless the face is polar, its barrier is the mean of the two. The electrostatic potential in the semiconductor's middle places the bulk's HSE06 band edges against r²SCAN's Fermi level, and the result is the mean over the cells. A cell's k-mesh is shifted to leave out the zone's centre and its other high-symmetry points, so that r²SCAN's narrow gap holds the Fermi level back less. VASP supplied the edges' small steps from the k-mesh to the true extrema, and the valence edge's rise by spin–orbit coupling.", "check_against_measurements": {"summary": "This method failed its comparison with measurements on such contacts. Against published electron barriers of 13 contacts on GaN and AlN, it was 1.16 eV off (root mean square), though studies of n-type and p-type layers differ by more than that among themselves. Within one study, the difference between two contacts was 1.00 eV off, which is worse than the 0.42 eV of predicting none. AlGaN₂, BN, most compounds and interface energies are unchecked. That comparison came before the search was made to favour stoichiometric faces, and a rerun of most of its cases was still worse than predicting none. The calculated gaps of GaN and AlN are 3.15 and 5.61 eV, against a measured 3.43 (Liu et al., MRS Proceedings) and 6.02 (Physical Review B 82, 075208, 2010). So these values are this method's, and aren't known to be a real contact's.", "properties": {}}, "no_result": "1 of its 1 cells gave no result, as their electrons didn't reach self-consistency, their distances or energies were impossible, or their runs were lost.", "run_times": ["structure search with the learned potential PET-MAD (108 atoms): 496 s on 16 vCPUs (AMD EPYC).", "r²SCAN relaxation in our DFT code (108 atoms): 9,792 s on 16 vCPUs (Intel Xeon).", "a step, with no result: 22,171 s on 16 vCPUs (Intel Xeon)."]}